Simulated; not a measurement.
{"formula": "Ta6FeRu5", "space_group": "Immm", "property": "electric field gradients and quadrupole couplings", "method": {"name": "r²SCAN", "program": "dft", "known_error": "In our tests on 74 crystals, none a known magnet or with a U, 83 quadrupole couplings lay typically 10% from the measured ones, but small ones can be far off, and in four salts with nearly degenerate d orbitals Fe's Mössbauer splittings were mostly 1.6 to 3 times too large."}, "notes": ["The gradients are for atoms at rest. Vzz is the tensor's principal value of largest size. A coupling is the size of eQVzz/h, for the isotope's tabulated quadrupole moment Q (Stone, IAEA, INDC(NDS)-0833, 2021). A site's number counts its element's sites in the structure's order.", "Spin–orbit coupling is left out, which can move the gradients at and beside Ta. In our tests it moved some heavy elements' by next to nothing, and Bi's in Bi₂Se₃ by over half.", "The gradients are those of the magnetic state, whose order, uneven filling of the orbitals or slight distortion can give a site a gradient or an asymmetry that the structure's symmetry forbids. Where it makes a site's atoms differ, the largest is given. An NQR line leaves out the hyperfine field of that order, which would split it.", "The remaining notes are on the crystal's structure and ground state.", "r²SCAN puts the magnetic metals Cr, Fe and Co too low in energy beside many of their compounds, so one that has been made can seem unstable, most of all where that element is among its competing phases.", "r²SCAN can give a metal moments that are too large, or that the real one lacks, and can choose the wrong order."], "caution": "Some of these results are doubtful; see the notes after them.", "values": {"sites": {"Ta1": {"Vzz_1e21_V_per_m2": -2.1, "asymmetry": 0.94, "isotope": "181Ta", "quadrupole_coupling_size_MHz": 161, "highest_NQR_line_MHz": 31.3}, "Ta2": {"Vzz_1e21_V_per_m2": -1.73, "asymmetry": 0.31, "isotope": "181Ta", "quadrupole_coupling_size_MHz": 132, "highest_NQR_line_MHz": 28.1}, "Fe": {"Vzz_1e21_V_per_m2": -1.37, "asymmetry": 0.56}, "Ru1": {"Vzz_1e21_V_per_m2": -6.0, "asymmetry": 0.11, "Vzz_axis": "along b", "isotope": "101Ru", "quadrupole_coupling_size_MHz": 66.7, "highest_NQR_line_MHz": 20.0}, "Ru2": {"Vzz_1e21_V_per_m2": 4.48, "asymmetry": 0.27, "Vzz_axis": "along b", "isotope": "101Ru", "quadrupole_coupling_size_MHz": 49.8, "highest_NQR_line_MHz": 14.7}, "Ru3": {"Vzz_1e21_V_per_m2": 1.91, "asymmetry": 0.21, "Vzz_axis": "along b", "isotope": "101Ru", "quadrupole_coupling_size_MHz": 21.2, "highest_NQR_line_MHz": 6.31}}}, "structure": {"cell": {"a": 4.422, "b": 6.297, "c": 13.377}, "sites": [["Ta", "4g", 0, 0.2382, 0], ["Ta", "8l", 0, 0.2566, 0.3383], ["Fe", "2b", 0, 0.5, 0.5], ["Ru", "2c", 0.5, 0.5, 0], ["Ru", "4i", 0, 0, 0.1766], ["Ru", "4j", 0.5, 0, 0.3354]], "relaxed_in": "r²SCAN", "starting_structure": "a calculated one from the Alexandria database"}, "ground_state": {"method": "r²SCAN", "program": "dft", "energy_above_hull_meV_per_atom": 51, "magnetic_order": "antiferromagnetic", "kind_of_order_is_decided_in_this_method": false}, "notes_on_the_results": {"notes": ["By Löwdin's projections, Ru1's d orbitals hold 7.32 electrons, and dxy + dx²−y² − (dxz + dyz)/2 − dz² is −0.03, with z along the axis of Vzz; Ru2's d orbitals hold 7.33 electrons, and dxy + dx²−y² − (dxz + dyz)/2 − dz² is +0.01, with z along the axis of Vzz; Ru3's d orbitals hold 7.33 electrons, and dxy + dx²−y² − (dxz + dyz)/2 − dz² is 0.00, with z along the axis of Vzz. These counts move charge from anions to cations, so they compare only between sites with like neighbours, and to about 0.03 electron. A positive imbalance makes Vzz more positive, but uneven p orbitals, which aren't counted, often outweigh it.", "At Ta1, Ta2 and Fe, a coarser mesh of k-points may change the gradient by up to a quarter, or by 0.04 × 10²¹ V/m² where it is small.", "Where the asymmetry is near 1, Vzz's sign and axis say little.", "The remaining notes are on the crystal's structure and ground state.", "The magnetic order is undecided, since the lowest states are too close to rank with confidence."]}, "run_times": {"this_property": ["r²SCAN single point with electric field gradients, 2 runs (24 atoms, spin-polarised): 59 s (252 k-points) and 2.1 min (480 k-points) on 16 vCPUs (AMD EPYC).", "r²SCAN single point (24 atoms, 240 k-points, spin-polarised): 94 s on 16 vCPUs (AMD EPYC).", "Together these used 75 vCPU-minutes."]}}